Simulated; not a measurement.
{"formula": "Cu2CoSnS4", "space_group": "I-42m", "property": "relaxed structure and ground state", "method": {"name": "optB86b-vdW", "program": "VASP 6.6.1", "in_general": "The crystal is relaxed with density functional theory in VASP, a plane-wave PAW code, using optB86b-vdW, a nonlocal van der Waals functional, with spin. DFT starts from a learned potential's guess (PET-MAD or PET-OMat) where that lies near the starting structure, and from the starting structure too where the guess goes far. A few collinear magnetic orders are tried wherever a moment survives, and the relaxation keeps the starting symmetry unless such an order lowers it. All this is at 0 K, for perfectly ordered crystals, without zero-point energy, spin–orbit coupling or a Hubbard U. VASP gives the energies, forces and stresses, and our own optimiser moves the atoms and the cell, with the stress corrected for the finite cutoff.", "caveats": ["This functional's exchange is a GGA's, which makes a magnetic insulator's gap far too narrow, or closes it. In our test rev-vdW-DF2 gave NiCl₂ 1.0 eV, where HSE06 gave 4.2.", "The ground state's runs didn't search the filling of the open d or f shell, so a state of lower energy, perhaps with a gap, may have been missed."]}, "notes": ["This functional's exchange is a GGA's, which makes a magnetic insulator's gap far too narrow, or closes it. In our test rev-vdW-DF2 gave NiCl₂ 1.0 eV, where HSE06 gave 4.2."], "caution": "Some of these results are doubtful; see the notes after them.", "values": {"volume_Å3_per_atom": 19.23, "density_g_per_cm3": 4.67, "formation_energy_eV_per_atom": -0.346, "band_gap_eV": 0.0, "magnetic_order": "antiferromagnetic", "net_spin_moment_μB_per_formula_unit": 0.0, "largest_atomic_spin_moment_μB": 1.88}, "structure": {"cell": {"a": 5.381, "c": 10.627}, "sites": [["Cu", "4d", 0, 0.5, 0.25], ["Co", "2a", 0, 0, 0], ["Sn", "2b", 0, 0, 0.5], ["S", "8i", 0.2296, 0.2296, 0.1314]], "relaxed_in": "optB86b-vdW", "starting_structure": "a measured one from the Crystallography Open Database", "before_relaxation": {"space_group": "I-42m", "cell": {"a": 5.396, "c": 10.789}, "sites": [["Cu", "4d", 0, 0.5, 0.25], ["Co", "2a", 0, 0, 0], ["Sn", "2b", 0, 0, 0.5], ["S", "8i", 0.2421, 0.2421, 0.1332]]}}, "measured": ["Measured at an unlisted temperature: a = 5.396 Å and c = 10.789 Å (Gulay et al., Journal of Alloys and Compounds 377, 306, 2004; COD 1533607). The relaxed volume is 2.0% smaller. In the measured cell, the relaxed fractional coordinates put every atom within 0.10 Å of its measured place. One Co atom's 4 nearest S in the measured crystal lie at a mean of 2.34 Å, and in the relaxed one the same atoms lie at a mean of 2.24 Å. Either the calculation or the measurement may be at fault, since published coordinates are often much less sure than the cell."], "notes_on_the_results": {"notes": ["Relaxed Cu₂CoSnS₄: space group I-42m, 8 atoms in the primitive cell, 19.23 Å³ per atom, 4.67 g/cm³", "Neighbours: Cu has 4 S at 2.29 Å [CuS₄ tetrahedron]. Co has 4 S at 2.24 Å [CoS₄ tetrahedron, angles 103 to 113°]. Sn has 4 S at 2.49 Å [SnS₄ tetrahedron]. S has 1 Co at 2.24 Å, 2 Cu at 2.29 Å and 1 Sn at 2.49 Å. The shortest Cu–Co distance is 3.78 Å, Cu–Sn 3.78 Å, Cu–Cu 3.80 Å and Co–Sn 3.80 Å.", "Formation energy: −0.346 eV per atom, from fcc Cu (space group Fm-3m), ferromagnetic hcp Co (space group P6_3/mmc), white Sn (space group I4_1/amd; optB86b-vdW puts this form 23 meV per atom lower than grey Sn) and orthorhombic S₈ (space group Fddd).", "Magnetism: antiferromagnetic, with no net moment. Spins are opposed in half of the Co–Co pairs at 5.38 Å and in half at 6.54 Å. The spins form alternating (101) layers, 4.8 Å apart. The moments within atomic spheres, whose radii are about 0.4 of each atom's shortest bond and so grow with it, are Cu ±0.04, Co ±1.88, S ±0.05 μB.", "This is the lowest state found from seven collinear starts. On the structure relaxed from parallel spins, rougher runs with fewer k-points give the states these energies in meV per Co, by the share of Co–Co pairs that are opposed: this order (half at 5.39 Å and half at 6.53 Å), −60; none at 5.39 Å and all at 6.53 Å, −50; all at 5.39 Å and half at 6.53 Å, −34; parallel, 0. With each relaxed and with the full k-points, this state lies 61 meV per Co below parallel spins. The list leaves out the state without moments, which lies at +410.", "By our own fit to the orders' energies, the couplings compete. So a non-collinear order, which this search leaves out, is likely to be lower.", "This order shifts atoms by up to 0.01 Å, which is averaged out in the structure above.", "Band gap (optB86b-vdW): none, or under 0.05 eV, as the valence and conduction bands touch or nearly do. The density of states at the Fermi level, averaged over about 0.1 eV, is 0.07 per eV per atom."]}, "run_times": {"this_calculation": ["VASP, optB86b-vdW single point, 9 runs (8 atoms): from 38 s (147 k-points, light settings) to 2.3 min (288 k-points, spin-polarised) on 16 vCPUs, summing to 13 min.", "VASP, optB86b-vdW single point, 5 runs (16 atoms, spin-polarised): from 97 s (72 k-points, light settings) to 3.6 min (108 k-points, light settings) on 32 vCPUs, summing to 14 min.", "The learned potential PET-OMat, finite-difference Hessian to precondition DFT's relaxation, 4 runs: from 9 s (16 atoms) to 12 s (8 atoms) on 4 vCPUs (AMD EPYC), summing to 41 s.", "VASP, optB86b-vdW relaxation, 3 runs (8 atoms, spin-polarised): from 6.3 min (147 k-points, 3 steps) to 7.7 min (288 k-points, 3 steps) on 16 vCPUs, summing to 21 min.", "VASP, optB86b-vdW relaxation (16 atoms, 64 k-points, spin-polarised, 3 steps): 8.6 min on 32 vCPUs (Intel Xeon).", "VASP, optB86b-vdW single point with band energies (16 atoms, 64 k-points, bands at 197 k-points, spin-polarised): 17 min on 32 vCPUs (AMD EPYC).", "Together these used 30 vCPU-hours."]}}